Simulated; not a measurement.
{"formula": "Ba4MgSi2N6", "space_group": "Fddd", "property": "point defect", "of": {"defect": "C on N's site", "site": ["N", "16f", 0.125, 0.5099, 0.125]}, "method": {"name": "DD-RSH-CAM supercell at one k-point, with the atoms held where r²SCAN left them after a search in PBEsol, and corrected for its size", "program": "VASP 6.6.1, with our DFT code for the band gap and the permittivities, and pydefect 0.10.1 for the correction", "known_error": "Four deep acceptors' levels were 0.4 to 1.2 eV deeper than measured."}, "notes": ["VASP then ran DD-RSH-CAM on four of the defect's structures and on the perfect cell, with the atoms held. Those are the states that were stable in r²SCAN or might become so, and the hybrid hasn't tested any other charge. The valence-band top is the perfect cell's highest level, moved by r²SCAN's step from its k-point to the true top, and the gap of 3.1 eV is DD-RSH-CAM's by our DFT code. DD-RSH-CAM's share of exact exchange falls from 100% at short range to 18% at long range, which is the inverse of the crystal's electronic permittivity, and is half way between at 0.4 Å.", "Only the nearest neighbours are listed, so longer bonds may be left out.", "The remaining notes are on the crystal's structure and ground state.", "The gap in r²SCAN is typically 20 to 30% too narrow, by our tests."], "structure": {"origin_choice": 2, "cell": {"a": 7.89, "b": 11.363, "c": 20.414}, "sites": [["Ba", "16g", 0.125, 0.125, 0.2938], ["Ba", "16g", 0.125, 0.125, 0.4749], ["Mg", "8a", 0.125, 0.125, 0.125], ["Si", "16e", 0.4671, 0.125, 0.125], ["N", "16f", 0.125, 0.5099, 0.125], ["N", "32h", 0.0855, 0.3705, 0.4431]], "relaxed_in": "r²SCAN", "starting_structure": "a calculated one from the Materials Project"}, "values": {"host_band_gap_eV": 3.05, "stable_charges": [1, 0, -1], "transition_levels": [{"charges": "+1/0", "above_valence_band_eV": 0.49, "below_conduction_band_eV": 2.56}, {"charges": "0/-1", "above_valence_band_eV": 1.5, "below_conduction_band_eV": 1.55}]}, "ground_state": {"method": "r²SCAN", "program": "our DFT code", "energy_above_hull_meV_per_atom": 0, "magnetic_order": "none"}, "notes_on_the_results": {"notes": ["Charges from +1 to −1 were calculated, in a supercell of 78 atoms whose images lie 11.4 Å apart. There, at one mean-value k-point, away from Γ, VASP relaxed ten defect structures with PBEsol, and then, with r²SCAN, the best at each charge that the defect held. A relaxation stops, often at its first step in the second functional, once it is predicted to gain under 4 meV more in the first or 8 meV in the second, and that gain is counted. One that runs out of steps may have up to 50 meV left. The size correction (after Kumagai and Oba) uses a static permittivity of 19 to 26 by axis. Of two sites it is on the one that is lowest at a charge of −1, by 0.52 eV in PBEsol. Its other charges were started only there, and on another site its levels may differ.", "As the Fermi level rises through the gap, the defect's charge goes from +1 to 0, then −1. (+1/0) lies 0.49 eV above the valence-band top and 2.56 eV below the conduction-band bottom. (0/−1) lies 1.50 eV above the valence-band top and 1.55 eV below the conduction-band bottom.", "Counting from the valence-band top, the study from r²SCAN's energies, in HSE06's gap of 2.6 eV, has (+1/0) at 0.34 eV; (0/−1) at 1.20 eV. That puts (+1/0) 2.21 eV and (0/−1) 1.35 eV below HSE06's conduction-band bottom.", "At a charge of −1, it has 2 Si at 1.89 Å, where N had 2 Si at 1.81 Å. At a charge of 0, with one unpaired electron and 55% of the atoms' spin on one C, it has 2 Si at 1.92 Å, where N had 2 Si at 1.81 Å. At a charge of +1, it has 2 Si at 1.91 Å, where N had 2 Si at 1.81 Å."]}, "run_times": {"this_property": ["Our DFT code, r²SCAN DFPT permittivity and Born charges with their ground state (26 atoms, 45 k-points, further k-points of its own for the field's response): 27 s on 16 vCPUs (AMD EPYC).", "Our DFT code, RPA@r²SCAN dielectric matrix at one q-point with its ground state (26 atoms, 2 k-points, 1,909 empty bands, 150 eV screening cutoff): 80 s on 16 vCPUs (AMD EPYC).", "Our DFT code, DD-RSH-CAM single point (26 atoms, 24 k-points): 2.5 min on 16 vCPUs (AMD EPYC).", "Our DFT code, DD-RSH-CAM's screened stand-in single point with band energies (26 atoms, 24 k-points, bands at 3 k-points): 3.7 min on 16 vCPUs (AMD EPYC).", "Our DFT code, r²SCAN single point (26 atoms, 24 k-points): 19 s on 4 vCPUs (AMD EPYC).", "Our DFT code, HSE06 single point with band energies (26 atoms, 24 k-points, bands at 3 k-points): 3.1 min on 16 vCPUs (AMD EPYC).", "Our DFT code, r²SCAN single point with band energies (26 atoms, 63 k-points, bands at 4 k-points): 8 s on 16 vCPUs (AMD EPYC).", "Our DFT code, r²SCAN DFPT Γ-point phonons, permittivity and Born charges with their ground state (26 atoms, 45 k-points, further k-points of its own for the field's response): 74 s on 16 vCPUs (AMD EPYC).", "pydefect, finite-size charge corrections, 17 runs: 2 to 5 s each on 4 vCPUs, summing to 45 s.", "Its runs, timed or not, include those on the perfect crystal, and the semilocal search for the defect's structures."]}}